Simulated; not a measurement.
{"formula": "Rb6PbCl8", "space_group": "R-3", "property": "Bader charges", "method": {"name": "r²SCAN+rVV10, with Bader's analysis of the density", "program": "our DFT code", "known_error": "In our tests on over 100 crystals, our DFT code's and VASP's mean charges of an element differed by 0.01 e in the median, and by about 0.3 e at most, in perchlorates, where our DFT code's match a calculation with all the electrons."}, "notes": ["Sites are numbered by element in the order of the structure's list, and are given only where an element's atoms differ by 0.05 e or more.", "A Bader charge is not an oxidation state: in a salt it's usually smaller, and in an alloy it also counts how the atoms share the space.", "Our own script averages the atoms' charges, and gives any maximum of the density on a bond between two like atoms of a non-metal or metalloid to those atoms.", "The values leave out spin–orbit coupling.", "The remaining notes are on the crystal's structure and ground state.", "Without spin–orbit coupling, the gap in r²SCAN+rVV10 of a halide of Tl or Pb is typically about 10% too narrow.", "With spin–orbit coupling a gap in r²SCAN+rVV10 is usually too narrow, so it needn't be nearer the real one than the gap without."], "structure": {"cell": {"a": 9.51, "c": 19.15}, "sites": [["Rb", "18f", 0.0156, 0.4044, 0.9199], ["Pb", "3a", 0, 0, 0], ["Cl", "6c", 0, 0, 0.3414], ["Cl", "18f", 0.0085, 0.2549, 0.0853]], "relaxed_in": "r²SCAN+rVV10", "starting_structure": "a calculated one from the Alexandria database"}, "values": {"mean_charges_e": {"Rb": 0.86, "Pb": 1.29, "Cl": -0.8}, "charges_of_unlike_sites_e": {"Cl1": -0.85, "Cl2": -0.79}, "mean_basin_volumes_Å3": {"Rb": 27.4, "Pb": 23.6, "Cl": 35.6}}, "ground_state": {"method": "r²SCAN+rVV10", "program": "our DFT code", "energy_above_hull_meV_per_atom": 27, "magnetic_order": "none"}, "notes_on_the_results": {"notes": ["The basins leave out 5% of the cell, where the density is under 0.001 electrons per bohr³."]}, "run_times": {"this_property": ["Our DFT code, r²SCAN+rVV10 single point with Bader charges (15 atoms, 80 k-points): 11 s on 16 vCPUs (Intel Xeon)."]}}